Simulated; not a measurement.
{"material": "amorphous Zn₀.₆Sc₀.₄O₁.₂ on SiGe₃", "family": "amorphous insulators on silicon, germanium and other cubic channels", "design": {"channel": "SiGe3", "host": "Zn", "guest": "Sc", "share": 0.4, "nitrogen": 0}, "what": "one periodic stack of amorphous Zn₀.₆Sc₀.₄O₁.₂ and SiGe₃(001), with two interfaces", "formula": "Sc26Zn39Ge64O94Si24", "method": "A stack is periodic, with two abrupt interfaces on SiGe₃(001), and has no native oxide, interlayer, hydrogen or fixed charge. The insulator has just enough extra anions to take the electrons of the faces' cut bonds. The channel is an unstrained, ordered cell of eight atoms, and not a random alloy. The insulator was melted and quenched between the faces by the learned potential PET-MAD, with every mass set to 25 u, under restraints that keep the channel whole, its back bonds free of anions, the anions apart and the film unpolarised. Then r²SCAN relaxed it for up to about eight steps at one k-point, with the channel's inner planes held, and lined up the two sides by the potentials at their atoms. The insulator's edges are medians over 6 cells of the glass alone, which PET-MAD quenched and r²SCAN relaxed. They are from PBE0 with 1/ε∞ of exact exchange, in one snapshot of PET-MAD's zero-point and 300 K vibrations. The channel's edges are HSE06's at r²SCAN's lattice, with the valence edge raised as spin–orbit coupling raises r²SCAN's. The code is our DFT code, but for the channel's lattice and spin–orbit shift and the glass's ε∞, which are VASP's.", "check_against_measurements": {"summary": "This method failed its check, against internal photoemission from one group on 12 channels and photoemission from seven groups on silicon. Between channels, a change in the insulator's conduction edge over the channel's valence edge was 0.68 eV off (root mean square), where 0.5 was allowed and predicting no change gives 0.70. A change of insulator was 0.69 eV off for electrons, against 0.64, and 0.87 for holes, against 0.92. Without silica, both were about twice as far off as predicting no change. Against internal photoemission, the conduction edges of insulators other than silica lay 0.5 eV too low on silicon, on average, and 0.5 eV too high on germanium. Barriers for holes were 0.7 eV too high on average, and Al₂O₃'s and HfO₂'s on silicon 0.9 to 2.3 eV too high. Nine of the alloy channels weren't compared, SiGe among them. The channel's gap, which the barrier for electrons subtracts, is unchecked, as are the density, the permittivity and the bonds.", "properties": {}}, "caveats": ["The potential feels no long-range field, and it sets where the ions near the interface end up, and so the interface's dipole. Melting eight pairs again in r²SCAN moved their mean barriers by up to 0.7 eV, and the standard errors leave that out.", "A stack has a gap if r²SCAN gives it over 0.3 eV at its one k-point. The others are averaged in, and the mean is unsound if they are the majority.", "By our own rule, a cell is partly crystallised if its cations' strongest Bragg peak is over half a perfect crystal's. Glassy ones have 0.15 to 0.4 of it, and some lie between.", "The hybrid's gaps of these glasses can miss those of real films by about 2 eV either way. Silica's is 9.9 eV against a measured 8.9 (Afanas'ev and Stesmans, 2000)."], "this_stack": {"electron_barrier_ev": 1.37, "hole_barrier_ev": 2.192, "r2scan_gap_at_one_k_point_ev": 1.213}, "mean_of_all_stacks": {"electron_barrier_ev": 1.097, "hole_barrier_ev": 2.464, "percent_with_a_gap": 100.0}, "partly_crystallised": false, "strongest_bragg_peak_of_the_cations": 0.275, "mean_atom_of_the_channel_faces": {"bonds_to_insulator_anions": 2.0, "bonds_to_insulator_cations": 0.062, "bonds_along_the_face": 0.0, "share_with_under_four_bonds": 0.0}, "largest_force_left_ev_angstrom": 0.111, "quench_ps": 15.3, "structure_from_learned_potential": {"lattice_angstrom": [[11.229, 0.0, 0.0], [0.0, 11.229, 0.0], [0.0, 0.0, 32.736]], "sites_fractional": [["Ge", 0.0004, 0.9768, 0.4385], ["Ge", 0.2745, 0.285, 0.4348], ["Ge", 0.0311, 0.524, 0.4257], ["Ge", 0.2401, 0.7424, 0.4267], ["Ge", 0.5244, 0.0108, 0.4254], ["Ge", 0.7199, 0.2529, 0.4311], ["Ge", 0.488, 0.4992, 0.4261], ["Ge", 0.7703, 0.7755, 0.4212], ["Ge", 0.3687, 0.127, 0.3902], ["Ge", 0.3708, 0.6281, 0.383], ["Ge", 0.881, 0.1308, 0.3957], ["Ge", 0.8806, 0.624, 0.384], ["Si", 0.1408, 0.3828, 0.3856], ["Si", 0.1245, 0.8799, 0.3863], ["Si", 0.6231, 0.3836, 0.3834], ["Si", 0.6353, 0.8864, 0.3795], ["Si", 0.2491, 0.0018, 0.3453], ["Si", 0.2527, 0.5016, 0.3414], ["Si", 0.7618, 0.0126, 0.3438], ["Si", 0.7513, 0.5011, 0.3431], ["Ge", 0.0047, 0.2527, 0.3475], ["Ge", 0.0042, 0.7544, 0.3428], ["Ge", 0.4975, 0.2505, 0.3444], ["Ge", 0.504, 0.7543, 0.3429], ["Ge", 0.1264, 0.1236, 0.3001], ["Ge", 0.3736, 0.3764, 0.3001], ["Ge", 0.1264, 0.6236, 0.3001], ["Ge", 0.3736, 0.8764, 0.3001], ["Ge", 0.6264, 0.1236, 0.3001], ["Ge", 0.8736, 0.3764, 0.3001], ["Ge", 0.6264, 0.6236, 0.3001], ["Ge", 0.8736, 0.8764, 0.3001], ["Ge", 0.0014, 0.9986, 0.2563], ["Ge", 0.2486, 0.2514, 0.2563], ["Ge", 0.0014, 0.4986, 0.2563], ["Ge", 0.2486, 0.7514, 0.2563], ["Ge", 0.5014, 0.9986, 0.2563], ["Ge", 0.7486, 0.2514, 0.2563], ["Ge", 0.5014, 0.4986, 0.2563], ["Ge", 0.7486, 0.7514, 0.2563], ["Ge", 0.3736, 0.1236, 0.2134], ["Ge", 0.3736, 0.6236, 0.2134], ["Ge", 0.8736, 0.1236, 0.2134], ["Ge", 0.8736, 0.6236, 0.2134], ["Si", 0.1264, 0.3764, 0.2134], ["Si", 0.1264, 0.8764, 0.2134], ["Si", 0.6264, 0.3764, 0.2134], ["Si", 0.6264, 0.8764, 0.2134], ["Si", 0.2486, 0.9986, 0.1715], ["Si", 0.2486, 0.4986, 0.1715], ["Si", 0.7486, 0.9986, 0.1715], ["Si", 0.7486, 0.4986, 0.1715], ["Ge", 0.0014, 0.2514, 0.1715], ["Ge", 0.0014, 0.7514, 0.1715], ["Ge", 0.5014, 0.2514, 0.1715], ["Ge", 0.5014, 0.7514, 0.1715], ["Ge", 0.1264, 0.1236, 0.1286], ["Ge", 0.3736, 0.3764, 0.1286], ["Ge", 0.1264, 0.6236, 0.1286], ["Ge", 0.3736, 0.8764, 0.1286], ["Ge", 0.6264, 0.1236, 0.1286], ["Ge", 0.8736, 0.3764, 0.1286], ["Ge", 0.6264, 0.6236, 0.1286], ["Ge", 0.8736, 0.8764, 0.1286], ["Ge", 0.0007, 0.0034, 0.084], ["Ge", 0.2448, 0.249, 0.082], ["Ge", 0.0064, 0.496, 0.0826], ["Ge", 0.2456, 0.7537, 0.0838], ["Ge", 0.5048, 0.9971, 0.0832], ["Ge", 0.7526, 0.2438, 0.0841], ["Ge", 0.5047, 0.4978, 0.0849], ["Ge", 0.7473, 0.7507, 0.0823], ["Ge", 0.3693, 0.1132, 0.0405], ["Ge", 0.3732, 0.6215, 0.0436], ["Ge", 0.8725, 0.1165, 0.038], ["Ge", 0.8764, 0.62, 0.041], ["Si", 0.1263, 0.374, 0.0351], ["Si", 0.1258, 0.8865, 0.0405], ["Si", 0.6336, 0.3732, 0.0434], ["Si", 0.632, 0.883, 0.0368], ["Si", 0.266, 0.9777, 0.9936], ["Si", 0.2785, 0.4821, 0.9985], ["Si", 0.7799, 0.9749, 0.9915], ["Si", 0.7748, 0.4725, 0.0017], ["Ge", 0.9764, 0.2593, 0.9916], ["Ge", 0.9868, 0.7693, 0.0006], ["Ge", 0.4832, 0.2647, 0.0045], ["Ge", 0.4786, 0.7673, 0.0006], ["Zn", 0.3294, 0.1832, 0.9309], ["O", 0.7616, 0.4805, 0.8228], ["O", 0.7285, 0.9743, 0.7626], ["O", 0.9064, 0.4007, 0.5577], ["Sc", 0.6668, 0.2865, 0.676], ["O", 0.4841, 0.2276, 0.5196], ["O", 0.6844, 0.9004, 0.612], ["O", 0.6462, 0.3855, 0.5568], ["Sc", 0.1648, 0.2453, 0.6431], ["Zn", 0.7973, 0.2825, 0.5258], ["O", 0.8293, 0.8014, 0.8154], ["O", 0.4952, 0.4585, 0.8978], ["O", 0.8777, 0.8698, 0.4504], ["O", 0.6914, 0.1324, 0.5497], ["O", 0.4922, 0.2125, 0.9536], ["Zn", 0.0109, 0.5738, 0.7507], ["Sc", 0.5477, 0.9686, 0.7481], ["Sc", 0.3007, 0.7152, 0.8432], ["Sc", 0.4236, 0.1956, 0.6618], ["Sc", 0.5683, 0.2332, 0.5826], ["O", 0.447, 0.7102, 0.5428], ["Zn", 0.5534, 0.8153, 0.5778], ["Zn", 0.8416, 0.5551, 0.5643], ["O", 0.4016, 0.3772, 0.4478], ["O", 0.2396, 0.3097, 0.9028], ["Zn", 0.3124, 0.4666, 0.9013], ["Sc", 0.2985, 0.6063, 0.5524], ["O", 0.9925, 0.6463, 0.8519], ["Zn", 0.5774, 0.9794, 0.6466], ["O", 0.2454, 0.038, 0.7432], ["O", 0.2476, 0.5413, 0.8515], ["Sc", 0.3088, 0.2192, 0.5395], ["O", 0.0826, 0.9844, 0.4839], ["O", 0.5484, 0.4594, 0.7752], ["Zn", 0.0597, 0.6201, 0.5102], ["Zn", 0.2837, 0.236, 0.8465], ["Zn", 0.6663, 0.4697, 0.6125], ["O", 0.9511, 0.2021, 0.5134], ["Zn", 0.2475, 0.72, 0.9515], ["Zn", 0.0825, 0.4079, 0.5793], ["O", 0.3077, 0.3385, 0.6567], ["O", 0.8077, 0.2094, 0.7005], ["O", 0.9548, 0.8073, 0.6279], ["Sc", 0.0731, 0.0778, 0.7329], ["Zn", 0.5921, 0.7698, 0.8528], ["Sc", 0.5201, 0.2737, 0.7811], ["O", 0.9723, 0.7327, 0.7472], ["O", 0.4833, 0.0142, 0.6935], ["O", 0.686, 0.6491, 0.759], ["O", 0.9832, 0.4691, 0.4723], ["O", 0.2813, 0.0386, 0.5357], ["O", 0.472, 0.6597, 0.8318], ["Zn", 0.0091, 0.3344, 0.7813], ["O", 0.911, 0.6803, 0.5324], ["O", 0.2113, 0.2637, 0.4834], ["Sc", 0.192, 0.9614, 0.8858], ["Zn", 0.8941, 0.28, 0.602], ["Zn", 0.3071, 0.9651, 0.695], ["O", 0.2709, 0.0894, 0.6536], ["O", 0.4008, 0.1679, 0.5943], ["O", 0.0516, 0.9621, 0.7866], ["Zn", 0.7868, 0.7655, 0.6289], ["O", 0.7779, 0.7694, 0.6909], ["Sc", 0.0143, 0.8027, 0.8071], ["O", 0.0343, 0.3708, 0.6341], ["Sc", 0.0344, 0.0768, 0.5457], ["Zn", 0.5157, 0.6651, 0.7706], ["O", 0.5021, 0.2818, 0.7146], ["O", 0.4254, 0.8765, 0.6151], ["Zn", 0.7866, 0.7946, 0.7541], ["O", 0.7901, 0.3612, 0.6395], ["O", 0.6621, 0.4621, 0.7023], ["O", 0.7318, 0.2776, 0.8991], ["O", 0.6732, 0.6368, 0.8759], ["O", 0.7286, 0.6232, 0.6014], ["Sc", 0.7347, 0.4596, 0.7596], ["O", 0.1105, 0.472, 0.7827], ["Zn", 0.9561, 0.8055, 0.6908], ["Zn", 0.3801, 0.4364, 0.6132], ["O", 0.5334, 0.3722, 0.6328], ["Sc", 0.9308, 0.3314, 0.6857], ["O", 0.2025, 0.756, 0.7937], ["O", 0.4551, 0.8252, 0.761], ["O", 0.4246, 0.1556, 0.8785], ["O", 0.2759, 0.7966, 0.6894], ["O", 0.0667, 0.7284, 0.9555], ["O", 0.3869, 0.4289, 0.5515], ["O", 0.9228, 0.1124, 0.6001], ["Zn", 0.002, 0.0829, 0.8271], ["Zn", 0.2276, 0.8916, 0.5087], ["O", 0.0716, 0.2245, 0.6956], ["O", 0.8716, 0.379, 0.9844], ["O", 0.1241, 0.9651, 0.5924], ["O", 0.8417, 0.1068, 0.8508], ["Zn", 0.8284, 0.1403, 0.9141], ["O", 0.981, 0.3471, 0.8477], ["Zn", 0.0751, 0.4965, 0.8438], ["Zn", 0.0361, 0.8111, 0.5747], ["Zn", 0.2859, 0.4706, 0.7897], ["O", 0.3182, 0.9267, 0.8416], ["Zn", 0.8205, 0.6377, 0.8414], ["O", 0.2375, 0.7758, 0.8968], ["O", 0.3248, 0.7959, 0.4677], ["O", 0.3383, 0.8497, 0.9847], ["Sc", 0.4681, 0.0237, 0.8418], ["O", 0.151, 0.4971, 0.5374], ["O", 0.6481, 0.843, 0.5303], ["Zn", 0.0698, 0.2625, 0.8917], ["O", 0.7075, 0.3295, 0.4772], ["O", 0.1669, 0.7487, 0.5392], ["Zn", 0.7662, 0.9652, 0.8257], ["O", 0.3608, 0.5698, 0.7477], ["O", 0.044, 0.8912, 0.8664], ["O", 0.2409, 0.0355, 0.9479], ["O", 0.3754, 0.3779, 0.9905], ["O", 0.9103, 0.4402, 0.7364], ["Sc", 0.526, 0.4037, 0.5129], ["O", 0.6118, 0.9299, 0.8518], ["O", 0.5861, 0.3163, 0.8397], ["Zn", 0.2337, 0.9393, 0.7889], ["O", 0.1268, 0.6418, 0.448], ["O", 0.9081, 0.9337, 0.5444], ["O", 0.9662, 0.1758, 0.7746], ["Zn", 0.7995, 0.1367, 0.7534], ["Zn", 0.0013, 0.9889, 0.6351], ["Sc", 0.5904, 0.5881, 0.9267], ["O", 0.4991, 0.7173, 0.9503], ["O", 0.6268, 0.1247, 0.444], ["O", 0.5009, 0.0926, 0.7881], ["O", 0.2614, 0.5473, 0.9541], ["O", 0.7036, 0.5354, 0.9657], ["Zn", 0.2993, 0.7339, 0.7427], ["O", 0.0056, 0.9686, 0.6926], ["Sc", 0.4785, 0.4675, 0.7104], ["O", 0.1487, 0.1247, 0.859], ["Sc", 0.5784, 0.4968, 0.8369], ["Sc", 0.8131, 0.8151, 0.5118], ["O", 0.5015, 0.6282, 0.678], ["O", 0.5106, 0.9516, 0.475], ["O", 0.5193, 0.5627, 0.4743], ["Sc", 0.5244, 0.7623, 0.4917], ["O", 0.7407, 0.0438, 0.9516], ["O", 0.7208, 0.2772, 0.7787], ["Zn", 0.0435, 0.7433, 0.8979], ["Zn", 0.6684, 0.6409, 0.6949], ["Sc", 0.2992, 0.0062, 0.5972], ["O", 0.3115, 0.5988, 0.6124], ["O", 0.8743, 0.8685, 0.9807], ["Zn", 0.7837, 0.0127, 0.5795], ["Sc", 0.7844, 0.2951, 0.8397], ["O", 0.35, 0.3167, 0.802], ["O", 0.1555, 0.2339, 0.5754], ["Zn", 0.0517, 0.336, 0.5015], ["O", 0.6965, 0.7296, 0.465], ["Zn", 0.5832, 0.0876, 0.5059], ["Sc", 0.5584, 0.2804, 0.8991], ["O", 0.5994, 0.1532, 0.6391], ["O", 0.9843, 0.2048, 0.9398], ["Sc", 0.3804, 0.7239, 0.6483]]}, "structure_after_r2scan": {"lattice_angstrom": [[11.229, 0.0, 0.0], [0.0, 11.229, 0.0], [0.0, 0.0, 32.736]], "sites_fractional": [["Ge", 0.9939, 0.9678, 0.4379], ["Ge", 0.2751, 0.2806, 0.4341], ["Ge", 0.0276, 0.5209, 0.425], ["Ge", 0.2353, 0.737, 0.4272], ["Ge", 0.5226, 0.0054, 0.4253], ["Ge", 0.7166, 0.248, 0.4316], ["Ge", 0.486, 0.494, 0.4267], ["Ge", 0.7649, 0.7706, 0.4209], ["Ge", 0.3676, 0.1221, 0.3905], ["Ge", 0.3699, 0.6252, 0.384], ["Ge", 0.8796, 0.1284, 0.3969], ["Ge", 0.8769, 0.6212, 0.3842], ["Si", 0.1408, 0.3815, 0.3858], ["Si", 0.1226, 0.876, 0.3866], ["Si", 0.6229, 0.3809, 0.3843], ["Si", 0.6339, 0.8838, 0.3794], ["Si", 0.247, 0.9994, 0.3449], ["Si", 0.2522, 0.5008, 0.3411], ["Si", 0.7606, 0.0115, 0.3437], ["Si", 0.7493, 0.4986, 0.3428], ["Ge", 0.0037, 0.2509, 0.3473], ["Ge", 0.0021, 0.7518, 0.3427], ["Ge", 0.4963, 0.2491, 0.3446], ["Ge", 0.5024, 0.752, 0.3427], ["Ge", 0.1264, 0.1236, 0.3001], ["Ge", 0.3736, 0.3764, 0.3001], ["Ge", 0.1264, 0.6236, 0.3001], ["Ge", 0.3736, 0.8764, 0.3001], ["Ge", 0.6264, 0.1236, 0.3001], ["Ge", 0.8736, 0.3764, 0.3001], ["Ge", 0.6264, 0.6236, 0.3001], ["Ge", 0.8736, 0.8764, 0.3001], ["Ge", 0.0014, 0.9986, 0.2563], ["Ge", 0.2486, 0.2514, 0.2563], ["Ge", 0.0014, 0.4986, 0.2563], ["Ge", 0.2486, 0.7514, 0.2563], ["Ge", 0.5014, 0.9986, 0.2563], ["Ge", 0.7486, 0.2514, 0.2563], ["Ge", 0.5014, 0.4986, 0.2563], ["Ge", 0.7486, 0.7514, 0.2563], ["Ge", 0.3736, 0.1236, 0.2134], ["Ge", 0.3736, 0.6236, 0.2134], ["Ge", 0.8736, 0.1236, 0.2134], ["Ge", 0.8736, 0.6236, 0.2134], ["Si", 0.1264, 0.3764, 0.2134], ["Si", 0.1264, 0.8764, 0.2134], ["Si", 0.6264, 0.3764, 0.2134], ["Si", 0.6264, 0.8764, 0.2134], ["Si", 0.2486, 0.9986, 0.1715], ["Si", 0.2486, 0.4986, 0.1715], ["Si", 0.7486, 0.9986, 0.1715], ["Si", 0.7486, 0.4986, 0.1715], ["Ge", 0.0014, 0.2514, 0.1715], ["Ge", 0.0014, 0.7514, 0.1715], ["Ge", 0.5014, 0.2514, 0.1715], ["Ge", 0.5014, 0.7514, 0.1715], ["Ge", 0.1264, 0.1236, 0.1286], ["Ge", 0.3736, 0.3764, 0.1286], ["Ge", 0.1264, 0.6236, 0.1286], ["Ge", 0.3736, 0.8764, 0.1286], ["Ge", 0.6264, 0.1236, 0.1286], ["Ge", 0.8736, 0.3764, 0.1286], ["Ge", 0.6264, 0.6236, 0.1286], ["Ge", 0.8736, 0.8764, 0.1286], ["Ge", 0.9988, 0.0046, 0.0849], ["Ge", 0.2426, 0.2497, 0.0825], ["Ge", 0.0037, 0.4969, 0.083], ["Ge", 0.2444, 0.7547, 0.085], ["Ge", 0.5027, 0.9975, 0.0838], ["Ge", 0.7502, 0.2457, 0.0847], ["Ge", 0.5029, 0.4978, 0.0853], ["Ge", 0.7454, 0.7512, 0.0831], ["Ge", 0.3646, 0.1116, 0.0412], ["Ge", 0.3681, 0.6206, 0.0447], ["Ge", 0.8681, 0.1166, 0.0392], ["Ge", 0.871, 0.6193, 0.0415], ["Si", 0.1222, 0.3732, 0.0356], ["Si", 0.1216, 0.8841, 0.0421], ["Si", 0.6288, 0.3717, 0.0434], ["Si", 0.627, 0.8808, 0.0376], ["Si", 0.2595, 0.9737, 0.9955], ["Si", 0.2749, 0.4803, 1.0], ["Si", 0.7742, 0.9738, 0.9941], ["Si", 0.768, 0.4726, 0.0023], ["Ge", 0.9695, 0.2592, 0.9929], ["Ge", 0.9832, 0.7684, 0.0024], ["Ge", 0.478, 0.2617, 0.0054], ["Ge", 0.4735, 0.7639, 0.0022], ["Zn", 0.3171, 0.175, 0.9319], ["O", 0.7467, 0.4715, 0.8243], ["O", 0.7125, 0.9656, 0.7637], ["O", 0.8873, 0.3885, 0.5599], ["Sc", 0.6546, 0.2768, 0.6788], ["O", 0.476, 0.2191, 0.5208], ["O", 0.6719, 0.8943, 0.612], ["O", 0.6243, 0.3816, 0.5604], ["Sc", 0.1537, 0.2424, 0.6459], ["Zn", 0.8025, 0.2689, 0.5242], ["O", 0.8139, 0.7926, 0.8166], ["O", 0.4838, 0.4503, 0.8999], ["O", 0.8725, 0.862, 0.4505], ["O", 0.688, 0.1269, 0.5492], ["O", 0.4787, 0.2064, 0.9548], ["Zn", 0.9943, 0.566, 0.7515], ["Sc", 0.5318, 0.9573, 0.7485], ["Sc", 0.2868, 0.7057, 0.8432], ["Sc", 0.4134, 0.1871, 0.6622], ["Sc", 0.5614, 0.2226, 0.5821], ["O", 0.433, 0.7005, 0.5433], ["Zn", 0.5408, 0.8065, 0.5782], ["Zn", 0.8222, 0.5438, 0.5649], ["O", 0.4034, 0.3689, 0.4481], ["O", 0.2269, 0.3032, 0.905], ["Zn", 0.3006, 0.4599, 0.9021], ["Sc", 0.2827, 0.5977, 0.5515], ["O", 0.9792, 0.6383, 0.8538], ["Zn", 0.5656, 0.9726, 0.6467], ["O", 0.2293, 0.0262, 0.7432], ["O", 0.2335, 0.534, 0.8531], ["Sc", 0.2989, 0.2159, 0.5403], ["O", 0.0737, 0.9755, 0.4837], ["O", 0.5322, 0.4517, 0.779], ["Zn", 0.044, 0.6102, 0.5103], ["Zn", 0.2686, 0.2281, 0.8482], ["Zn", 0.6491, 0.4637, 0.6156], ["O", 0.9594, 0.1989, 0.5131], ["Zn", 0.2438, 0.7167, 0.9524], ["Zn", 0.0638, 0.3925, 0.5793], ["O", 0.2987, 0.3374, 0.6603], ["O", 0.7969, 0.2004, 0.702], ["O", 0.9406, 0.7987, 0.6284], ["Sc", 0.0574, 0.0694, 0.734], ["Zn", 0.5792, 0.7607, 0.8502], ["Sc", 0.5037, 0.2665, 0.7813], ["O", 0.9554, 0.725, 0.7481], ["O", 0.4699, 0.0055, 0.6935], ["O", 0.6681, 0.6407, 0.7594], ["O", 0.9766, 0.4646, 0.4713], ["O", 0.2577, 0.0341, 0.5365], ["O", 0.4571, 0.6504, 0.8322], ["Zn", 0.9927, 0.3276, 0.7822], ["O", 0.8962, 0.6684, 0.5335], ["O", 0.2118, 0.2595, 0.4827], ["Sc", 0.1786, 0.9531, 0.8866], ["Zn", 0.8752, 0.2689, 0.6046], ["Zn", 0.2923, 0.9569, 0.6947], ["O", 0.258, 0.0853, 0.6544], ["O", 0.3919, 0.1618, 0.5948], ["O", 0.0366, 0.9543, 0.7881], ["Zn", 0.7722, 0.7574, 0.6293], ["O", 0.76, 0.7601, 0.6913], ["Sc", 0.9983, 0.7941, 0.8081], ["O", 0.0183, 0.36, 0.6351], ["Sc", 0.0312, 0.0662, 0.5454], ["Zn", 0.4946, 0.6447, 0.7694], ["O", 0.4887, 0.2701, 0.7149], ["O", 0.4114, 0.8711, 0.6145], ["Zn", 0.7691, 0.7847, 0.7552], ["O", 0.7745, 0.3543, 0.6418], ["O", 0.6405, 0.4527, 0.7035], ["O", 0.7185, 0.2714, 0.9002], ["O", 0.6592, 0.6306, 0.8765], ["O", 0.7135, 0.6148, 0.6028], ["Sc", 0.7149, 0.4539, 0.7606], ["O", 0.0961, 0.4645, 0.783], ["Zn", 0.9372, 0.7983, 0.6918], ["Zn", 0.3638, 0.4263, 0.6114], ["O", 0.5139, 0.3717, 0.6378], ["Sc", 0.9174, 0.3246, 0.6874], ["O", 0.1872, 0.7452, 0.7936], ["O", 0.441, 0.8121, 0.7612], ["O", 0.4086, 0.1454, 0.8796], ["O", 0.2623, 0.7883, 0.6889], ["O", 0.0619, 0.7282, 0.9574], ["O", 0.3691, 0.4171, 0.5507], ["O", 0.913, 0.104, 0.5999], ["Zn", 0.9879, 0.0766, 0.8282], ["Zn", 0.2161, 0.8825, 0.5088], ["O", 0.06, 0.2197, 0.698], ["O", 0.867, 0.3802, 0.9859], ["O", 0.1119, 0.9555, 0.5939], ["O", 0.8277, 0.0981, 0.8526], ["Zn", 0.8159, 0.1353, 0.915], ["O", 0.9673, 0.3399, 0.8485], ["Zn", 0.0632, 0.4895, 0.844], ["Zn", 0.0234, 0.8014, 0.5754], ["Zn", 0.2715, 0.4574, 0.7864], ["O", 0.3014, 0.9187, 0.8416], ["Zn", 0.8077, 0.6283, 0.8435], ["O", 0.2276, 0.7688, 0.8977], ["O", 0.3169, 0.7884, 0.4695], ["O", 0.3339, 0.8478, 0.9867], ["Sc", 0.4521, 0.0147, 0.8418], ["O", 0.1339, 0.4828, 0.5369], ["O", 0.6387, 0.8288, 0.5312], ["Zn", 0.0568, 0.2578, 0.8926], ["O", 0.7034, 0.3197, 0.479], ["O", 0.1518, 0.7379, 0.5391], ["Zn", 0.7517, 0.9572, 0.8267], ["O", 0.3452, 0.5553, 0.744], ["O", 0.0322, 0.8815, 0.8674], ["O", 0.2298, 0.0286, 0.9501], ["O", 0.3766, 0.3812, 0.9929], ["O", 0.8928, 0.4316, 0.7384], ["Sc", 0.515, 0.3963, 0.5137], ["O", 0.5963, 0.9217, 0.8518], ["O", 0.5716, 0.3048, 0.8409], ["Zn", 0.2178, 0.9271, 0.7887], ["O", 0.1206, 0.6379, 0.4484], ["O", 0.8995, 0.9246, 0.5442], ["O", 0.9507, 0.1682, 0.776], ["Zn", 0.7837, 0.128, 0.7549], ["Zn", 0.9874, 0.9794, 0.6358], ["Sc", 0.5795, 0.5822, 0.9275], ["O", 0.4891, 0.7107, 0.9522], ["O", 0.6238, 0.1196, 0.4443], ["O", 0.4851, 0.0834, 0.7882], ["O", 0.255, 0.5438, 0.9556], ["O", 0.6985, 0.5358, 0.9659], ["Zn", 0.2838, 0.7223, 0.7421], ["O", 0.9906, 0.9605, 0.6933], ["Sc", 0.4526, 0.4513, 0.7004], ["O", 0.1331, 0.1175, 0.8612], ["Sc", 0.5636, 0.4871, 0.8384], ["Sc", 0.8036, 0.8055, 0.5119], ["O", 0.4855, 0.6205, 0.6748], ["O", 0.5078, 0.945, 0.4749], ["O", 0.5128, 0.5564, 0.4755], ["Sc", 0.5154, 0.753, 0.4923], ["O", 0.7328, 0.0406, 0.954], ["O", 0.7033, 0.269, 0.7792], ["Zn", 0.0367, 0.734, 0.8991], ["Zn", 0.6487, 0.6323, 0.6956], ["Sc", 0.2849, 0.0023, 0.5977], ["O", 0.294, 0.5896, 0.6113], ["O", 0.8712, 0.8696, 0.9839], ["Zn", 0.7755, 0.0027, 0.5793], ["Sc", 0.7686, 0.288, 0.8404], ["O", 0.3333, 0.3073, 0.8032], ["O", 0.1508, 0.228, 0.5784], ["Zn", 0.0567, 0.3359, 0.5001], ["O", 0.6879, 0.7254, 0.4642], ["Zn", 0.5788, 0.0842, 0.5049], ["Sc", 0.5445, 0.2715, 0.8997], ["O", 0.5882, 0.1477, 0.6397], ["O", 0.9729, 0.2024, 0.9416], ["Sc", 0.3631, 0.7172, 0.6465]]}, "definitions": "The barrier for holes is the channel's valence edge less the insulator's, and that for electrons is the insulator's conduction edge less the channel's. By our own rule, the glass's valence edge passes over one filled level for every 20 anions, which in oxides usually puts it 0.2 to 0.7 eV under the highest, and with nitrogen can put it further. Its conduction edge passes over up to as many empty levels that are spread over fewer than ten atoms.", "run_times": ["r²SCAN and HSE06 on the channel's crystal in our DFT code (8 atoms): 227 s on 16 vCPUs (AMD EPYC).", "melt, quench and vibrations of the glass with PET-MAD, 6 runs (121 atoms): 1,532 to 2,779 s each on 4 vCPUs (AMD EPYC, Intel Xeon).", "r²SCAN relaxation of the glass in our DFT code, 6 runs (121 atoms): 198 to 556 s each on 16 vCPUs (AMD EPYC, Intel Xeon).", "levels of the glass in our DFT code, once with HSE06 and twice with dielectric-dependent PBE0, 6 runs (121 atoms): 420 to 1,261 s each on 16 vCPUs (AMD EPYC, Intel Xeon).", "melt and quench of the insulator on the channel with PET-MAD, 10 runs (247 atoms): 689 to 1,807 s each on 16 vCPUs (AMD EPYC, Intel Xeon).", "r²SCAN relaxation of the stack in our DFT code, 10 runs (247 atoms): 240 to 1,325 s each on 16 vCPUs (AMD EPYC, Intel Xeon)."]}